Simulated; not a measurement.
{"formula": "Ca2CoWO6", "space_group": "P2_1/c", "property": "magnetic ordering temperature, exchange couplings and magnons", "method": {"name": "r²SCAN+U (U = 2.3 eV on Co and 3 eV on W) fit to collinear orders' energies, with a classical Monte Carlo", "program": "The DFT code and UppASD 6.0.2", "known_error": "On oxides and fluorides with a U it was mostly too low, and came within a quarter of the measured ordering temperature for 7 of 9 in our first test but only 1 of 11 in a second, where it gave 0.1 to 2 times the measured one, and it was far too high for a ferromagnetic iodide."}, "notes": ["The couplings are from the energies of collinear orders, with the relaxed crystal held. 18 runs were made, in cells of up to 40 atoms. The k-meshes have 18 to 36 points.", "The magnons are from linear spin-wave theory without anisotropy.", "The Curie–Weiss temperature is much rougher than an ordering temperature, and can have the wrong sign where couplings compete.", "A coupling's neighbours are the number of such pairs that an atom of its first site has, on average.", "With the same couplings, quantum spins S would have mean-field and Curie–Weiss temperatures (S + 1)/S times as large as these classical ones.", "With a U the couplings and magnons may still be too strong. Classical spins order too low, which can hide that in the temperature.", "The values leave out spin–orbit coupling.", "The remaining notes are on the crystal's structure and ground state.", "In our tests on oxides, the gap in r²SCAN with a U missed measured ones by 0.5 eV on average, and was about as often too wide as too narrow.", "r²SCAN+U can choose the wrong magnetic order, or give one to a crystal that really has none."], "structure": {"cell": {"a": 5.405, "b": 5.59, "c": 9.392, "beta": 124.8}, "sites": [["Ca", "4e", 0.2336, 0.0555, 0.7474], ["Co", "2a", 0, 0, 0], ["W", "2d", 0.5, 0, 0.5], ["O", "4e", 0.1677, 0.1923, 0.4549], ["O", "4e", 0.2596, 0.7172, 0.4469], ["O", "4e", 0.3555, 0.0317, 0.2608]], "relaxed_in": "r²SCAN+U (U = 2.3 eV on Co and 3 eV on W)", "starting_structure": "a measured one from the Crystallography Open Database"}, "values": {"neel_temperature_K": 21, "mean_field_temperature_K": 29, "curie_weiss_temperature_K": -29, "model_keeps_the_order": true, "magnon_bandwidth_meV": 5.2, "fastest_magnon_speed_km_per_s": 3.3, "mean_spins_with_what_they_induce_μB": {"Co": 3.0}, "chief_couplings": [{"pair": "Co–Co", "distance_Å": 5.41, "neighbours": 2, "spins": "opposed", "J_meV": -0.23}, {"pair": "Co–Co", "distance_Å": 5.46, "neighbours": 4, "spins": "opposed", "J_meV": -0.14}, {"pair": "Co–Co", "distance_Å": 5.49, "neighbours": 4, "spins": "parallel", "J_meV": -0.04}, {"pair": "Co–Co", "distance_Å": 5.59, "neighbours": 2, "spins": "parallel", "J_meV": 0.11}, {"pair": "Co–Co", "distance_Å": 7.71, "neighbours": 2, "spins": "opposed", "J_meV": -1.08}, {"pair": "Co–Co", "distance_Å": 7.78, "neighbours": 2, "spins": "opposed", "J_meV": -2.13}]}, "ground_state": {"method": "r²SCAN+U", "program": "dft", "energy_above_hull_meV_per_atom": 0, "magnetic_order": "antiferromagnetic"}, "notes_on_the_results": {"notes": ["They are fitted to E = −Σ J e·e over pairs of unit vectors, so a positive J favours parallel spins. There are 7 couplings, out to 9.4 Å, which take in those of longer bonds. Of the couplings, 1 is too small to tell from none, and taken as none. The fit has no separate term for one bond within that reach. The fit misses the energies by 0.01 meV per spin, where those energies span 7.5 meV per spin.", "All of one atom's couplings add up to: Co +7.51 meV. In such a sum each counts as positive where it favours this order. In the model, parallel spins lie 7.4 meV per spin above this order, with the structure held.", "In the model this order is stable against every small turn, so no spiral, canting or other order lies lower."]}, "run_times": {"this_property": ["r²SCAN+U single point, 17 runs (spin-polarised): from 17 s (20 atoms, 36 k-points) to 84 s (40 atoms, 24 k-points) on 16 vCPUs, summing to 10 min.", "r²SCAN+U single point (20 atoms, 36 k-points, spin-polarised): 16 s on 4 vCPUs (AMD EPYC).", "UppASD, classical Heisenberg Monte Carlo temperature scan with the model's ground state and spin waves (4 spins and 32 couplings per cell, supercells of some thousands of spins): 14 s on 16 vCPUs (Intel Xeon).", "Together these used 2.8 vCPU-hours."]}}